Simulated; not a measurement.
{"formula": "MgBr2·9H2O", "space_group": "C2/c", "property": "electric field gradients and quadrupole couplings", "method": {"name": "r²SCAN+rVV10", "program": "dft", "known_error": "In our tests on 74 crystals, 83 quadrupole couplings of various elements lay typically 10% from the measured ones, and within 25% four times in five, though small ones can be far off."}, "notes": ["The gradients are for atoms at rest. Vzz is the tensor's principal value of largest size. A coupling is the size of eQVzz/h, for the isotope's tabulated quadrupole moment Q (Stone, IAEA, INDC(NDS)-0833, 2021). A site's number counts its element's sites in the structure's order.", "Our tests had no ²H. Where water or a CH₃, NH₃ or NH₄ group turns, a measured coupling is an average, and can be far smaller.", "The remaining notes are on the crystal's structure and ground state.", "In a crystal of molecules, the gap in r²SCAN+rVV10 was typically 35 to 45% narrower than by G₀W₀ in our tests."], "caution": "Some of these results are doubtful; see the notes after them.", "values": {"sites": {"Mg": {"Vzz_1e21_V_per_m2": 0.92, "asymmetry": 0.14, "isotope": "25Mg", "quadrupole_coupling_size_MHz": 4.44, "highest_NQR_line_MHz": 1.33}, "O1": {"Vzz_1e21_V_per_m2": -13.8, "asymmetry": 0.79, "isotope": "17O", "quadrupole_coupling_size_MHz": 8.52, "highest_NQR_line_MHz": 2.33}, "O2": {"Vzz_1e21_V_per_m2": -14.4, "asymmetry": 0.73, "isotope": "17O", "quadrupole_coupling_size_MHz": 8.91, "highest_NQR_line_MHz": 2.46}, "O3": {"Vzz_1e21_V_per_m2": -12.8, "asymmetry": 0.8, "isotope": "17O", "quadrupole_coupling_size_MHz": 7.91, "highest_NQR_line_MHz": 2.16}, "O4": {"Vzz_1e21_V_per_m2": -14.1, "asymmetry": 0.73, "isotope": "17O", "quadrupole_coupling_size_MHz": 8.74, "highest_NQR_line_MHz": 2.42}, "O5": {"Vzz_1e21_V_per_m2": -13.2, "asymmetry": 0.81, "isotope": "17O", "quadrupole_coupling_size_MHz": 8.17, "highest_NQR_line_MHz": 2.23}, "H1": {"Vzz_1e21_V_per_m2": 3.19, "asymmetry": 0.13, "isotope": "2H", "quadrupole_coupling_size_MHz": 0.22, "highest_NQR_line_MHz": 0.172}, "H2": {"Vzz_1e21_V_per_m2": 3.48, "asymmetry": 0.11, "isotope": "2H", "quadrupole_coupling_size_MHz": 0.24, "highest_NQR_line_MHz": 0.187}, "H3": {"Vzz_1e21_V_per_m2": 3.71, "asymmetry": 0.11, "isotope": "2H", "quadrupole_coupling_size_MHz": 0.257, "highest_NQR_line_MHz": 0.2}, "H4": {"Vzz_1e21_V_per_m2": 3.83, "asymmetry": 0.12, "isotope": "2H", "quadrupole_coupling_size_MHz": 0.265, "highest_NQR_line_MHz": 0.206}, "H5": {"Vzz_1e21_V_per_m2": 3.23, "asymmetry": 0.15, "isotope": "2H", "quadrupole_coupling_size_MHz": 0.223, "highest_NQR_line_MHz": 0.176}, "H6": {"Vzz_1e21_V_per_m2": 3.49, "asymmetry": 0.12, "isotope": "2H", "quadrupole_coupling_size_MHz": 0.241, "highest_NQR_line_MHz": 0.188}, "H7": {"Vzz_1e21_V_per_m2": 3.8, "asymmetry": 0.1, "isotope": "2H", "quadrupole_coupling_size_MHz": 0.263, "highest_NQR_line_MHz": 0.204}, "H8": {"Vzz_1e21_V_per_m2": 3.72, "asymmetry": 0.14, "isotope": "2H", "quadrupole_coupling_size_MHz": 0.257, "highest_NQR_line_MHz": 0.201}, "H9": {"Vzz_1e21_V_per_m2": 3.14, "asymmetry": 0.16, "isotope": "2H", "quadrupole_coupling_size_MHz": 0.217, "highest_NQR_line_MHz": 0.171}, "Br": {"Vzz_1e21_V_per_m2": 4.71, "asymmetry": 0.49, "Vzz_axis": "at 30° to the line to its nearest atom, an H", "isotope": "79Br", "quadrupole_coupling_size_MHz": 35.2, "highest_NQR_line_MHz": 18.3}}}, "structure": {"cell": {"a": 11.505, "b": 6.307, "c": 16.055, "beta": 91.34}, "sites": [["Mg", "4a", 0, 0, 0], ["O", "4e", 0, 0.1542, 0.25], ["O", "8f", -0.011, 0.2948, 0.0507], ["O", "8f", 0.0083, 0.1278, 0.6214], ["O", "8f", 0.1755, 0.0259, 0.0033], ["O", "8f", 0.1661, 0.463, 0.6128], ["H", "8f", 0.0151, 0.0234, 0.667], ["H", "8f", 0.0529, 0.2262, 0.8616], ["H", "8f", 0.0649, 0.2493, 0.2634], ["H", "8f", 0.0757, 0.3468, 0.4172], ["H", "8f", 0.0566, 0.3767, 0.0712], ["H", "8f", 0.1273, 0.3248, 0.6154], ["H", "8f", 0.1891, 0.5072, 0.1705], ["H", "8f", 0.22, 0.0369, 0.0556], ["H", "8f", 0.2316, 0.0003, 0.959], ["Br", "8f", 0.1862, 0.4683, 0.8182]], "relaxed_in": "r²SCAN+rVV10", "starting_structure": "a calculated one from the Materials Project"}, "ground_state": {"method": "r²SCAN+rVV10", "program": "dft", "energy_above_hull_meV_per_atom": 0, "magnetic_order": "none"}, "notes_on_the_results": {"notes": ["By Löwdin's projections, Br's p orbital along the axis of Vzz holds 1.83 electrons, and the two across it 1.89 each on average. These counts move charge from anions to cations, so they compare only between sites with like neighbours, and to about 0.03 electron. In our tests an imbalance of under 0.2 electron followed the gradient poorly.", "Where the asymmetry is near 1, Vzz's sign and axis say little."]}, "run_times": {"this_property": ["r²SCAN+rVV10 single point with electric field gradients (60 atoms, 72 k-points): 18 s on 16 vCPUs (AMD EPYC).", "r²SCAN+rVV10 single point (60 atoms, 72 k-points): 30 s on 16 vCPUs (AMD EPYC).", "Together these used 13 vCPU-minutes."]}}